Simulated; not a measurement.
{"formula": "BiIrS", "space_group": "P2_13", "property": "point defect", "of": {"defect": "interstitial H"}, "method": {"name": "DD-RSH-CAM supercell at one k-point, with the atoms held where r²SCAN left them after a search in PBEsol, and corrected for its size", "program": "VASP 6.6.1, with our DFT code for the band gap and the permittivities, our DFT code for the step to the valence-band top, and pydefect 0.10.1 for the correction", "known_error": "Hydrogen's levels were 0.13 eV from measured ones on average in eight semiconductors. Any check of this hybrid's levels against measurement, here or in the notes, used r²SCAN's step from the supercell's highest filled level to the valence-band top. None was repeated with the hybrid's own step, which is used here. That step is calculated in our DFT code, and is taken to be the same in VASP."}, "notes": ["Only its likeliest places were calculated, so a lower one may have been missed. Only the nearest neighbours are listed, so longer bonds may be left out.", "The remaining notes are on the crystal's structure and ground state.", "Without spin–orbit coupling, the gap in r²SCAN of a compound of Pb, Bi or Po can be far wider than the real one, as it is in PbTe and Bi₂Te₃.", "With spin–orbit coupling a gap in r²SCAN is usually too narrow, so it needn't be nearer the real one than the gap without."], "caution": "Some of these results are doubtful; see the notes after them.", "structure": {"cell": {"a": 6.185}, "sites": [["Bi", "4a", 0.3711, 0.3711, 0.3711], ["Ir", "4a", 0.0217, 0.0217, 0.0217], ["S", "4a", 0.6175, 0.6175, 0.6175]], "relaxed_in": "r²SCAN", "starting_structure": "a calculated one from the Materials Project"}, "values": {"host_band_gap_eV": 1.2, "stable_charges": [1, -1], "further_charges_may_be_stable": true, "transition_levels": [{"charges": "+1/-1", "above_valence_band_eV": 1.04, "below_conduction_band_eV": 0.16}]}, "ground_state": {"method": "r²SCAN", "program": "our DFT code", "energy_above_hull_meV_per_atom": 0, "magnetic_order": "none"}, "notes_on_the_results": {"notes": ["Charges from +1 to −1 were calculated, in a supercell of 48 atoms whose images lie 10.7 Å apart. There, at one mean-value k-point, away from Γ, VASP relaxed 13 defect structures with PBEsol, and then, with r²SCAN, the best at each charge that the defect held. A relaxation stops, often at its first step in the second functional, once it is predicted to gain under 4 meV more in the first or 8 meV in the second, and that gain is counted. One that runs out of steps may have up to 50 meV left. The size correction (after Kumagai and Oba) uses a static permittivity of 26.", "VASP then ran DD-RSH-CAM on four of the defect's structures and on the perfect cell, with the atoms held. Those are the states that were stable in r²SCAN or might become so, and the hybrid hasn't tested any other charge. The valence-band top is the perfect cell's highest level, moved by DD-RSH-CAM's own step from its k-point to the true top, and the gap of 1.2 eV is DD-RSH-CAM's by our DFT code. These values leave out spin–orbit coupling, which narrows the ground state's gap by 0.18 eV. The step from the perfect cell's highest filled level to the valence-band top is 0.32 eV, by two DD-RSH-CAM runs in our DFT code on r²SCAN's structures: the perfect supercell at its one k-point, and the crystal's own cell on a k-mesh. Having only one k-point shifts that level, usually downwards through the exact exchange, and counting the step from it cancels that error. DD-RSH-CAM's share of exact exchange falls from 100% at short range to 5% at long range, which is the inverse of the crystal's electronic permittivity, and is half way between at 0.3 Å. Where a band edge is made of d levels whose shell isn't full, DD-RSH-CAM's gap can be far too wide: by 1 to 3 eV in the monoxides from MnO to NiO (Liu et al., 2020, J. Phys.: Condens. Matter 32, 015502). In our tests it is 0.7 eV too wide in TiO₂, whose shell is empty, and in LiCoO₂, whose cobalt has no moment, it is 6.5 eV where HSE06 gives 4.2.", "As the Fermi level rises through the gap, the defect's charge goes from +1 to −1. (+1/−1) lies 1.04 eV above the valence-band top and 0.16 eV below the conduction-band bottom. It takes more than one electron at once (negative U), and there the charge 0 lies 0.14 eV higher by a hydrogen-like estimate.", "Counting from the valence-band top, the study from r²SCAN's energies, in HSE06's gap of 1.4 eV, has (+1/0) shallow, about 0.011 eV from the conduction-band bottom by a hydrogen-like model.", "At a charge of +1, it has 1 Ir at 1.57 Å. At a charge of −1, it has 1 S at 1.39 Å.", "A charge of 0 came out stable in r²SCAN, and here its energy is only an estimate, so the level that skips it may be false."]}, "run_times": {"this_property": ["Our DFT code, r²SCAN DFPT permittivity and Born charges with their ground state (12 atoms, 5×5×5 k-mesh, further k-points of its own for the field's response): 15 s on 16 vCPUs (AMD EPYC).", "Our DFT code, RPA@r²SCAN dielectric matrix at one q-point with its ground state (12 atoms, 4 k-points, 987 empty bands, 150 eV screening cutoff): 18 s on 16 vCPUs (AMD EPYC).", "Our DFT code, DD-RSH-CAM single point (12 atoms, 54 k-points): 34 s on 16 vCPUs (AMD EPYC).", "Our DFT code, DD-RSH-CAM's screened stand-in single point with band energies (12 atoms, 54 k-points, bands at 4 k-points): 88 s on 16 vCPUs (AMD EPYC).", "Our DFT code, r²SCAN single point (12 atoms, 54 k-points): 10 s on 4 vCPUs (AMD EPYC).", "Our DFT code, HSE06 single point with band energies (12 atoms, 54 k-points, bands at 4 k-points): 89 s on 16 vCPUs (AMD EPYC).", "Our DFT code, r²SCAN single point with band energies (12 atoms, 5×5×5 k-mesh, bands at 4 k-points): 10 s on 4 vCPUs (AMD EPYC).", "Our DFT code, r²SCAN DFPT Γ-point phonons, permittivity and Born charges with their ground state (12 atoms, 5×5×5 k-mesh, further k-points of its own for the field's response): 46 s on 16 vCPUs (AMD EPYC).", "pydefect, finite-size charge corrections, 15 runs: 2 to 3 s each on 4 vCPUs, summing to 31 s.", "Our DFT code, DD-RSH-CAM single point of the perfect supercell for the step to the valence-band top (48 atoms, 1 k-point): 30 s on 16 vCPUs (Intel Xeon).", "Our DFT code, DD-RSH-CAM single point with band edges for the step to the valence-band top (12 atoms, 64 k-points): 82 s on 16 vCPUs (Intel Xeon).", "Its runs, timed or not, include those on the perfect crystal, and the semilocal search for the defect's structures."]}}